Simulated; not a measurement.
{"formula": "Zn2NBr", "space_group": "Pnma", "property": "band gap", "method": {"name": "HSE06, without phonons or spin–orbit coupling, but for the values that name the coupling", "program": "dft", "known_error": "In our tests on 150 semiconductors to which it gave 1 to 4 eV, HSE06 missed the measured gap by 0.3 eV on average, and was up to about 1 eV too narrow in ionic ones."}, "structure": {"cell": {"a": 6.207, "b": 6.094, "c": 7.644}, "sites": [["Zn", "4a", 0, 0, 0], ["Zn", "4c", 0.124, 0.25, 0.3219], ["N", "4c", 0.4269, 0.25, 0.3725], ["Br", "4c", 0.415, 0.25, 0.8848]], "relaxed_in": "r²SCAN", "starting_structure": "a calculated one from the Open Quantum Materials Database"}, "values": {"band_gap_eV": 3.4, "gap_type": "direct", "valence_top_at": "Γ", "conduction_bottom_at": "Γ", "least_direct_gap_eV": 3.4, "band_gap_with_spin_orbit_eV": 3.37}, "measured": ["Measured on Zn2NBr (Pna21): band gap 3.28 eV."], "ground_state": {"method": "r²SCAN", "program": "dft", "energy_above_hull_meV_per_atom": 0, "band_gap_eV": 2.54, "magnetic_order": "none"}, "notes_on_the_results": {"notes": ["The gap with spin–orbit coupling is HSE06's, less the 0.03 eV that the coupling takes from the gap in r²SCAN on this structure."]}, "run_times": {"this_property": ["HSE06 single point with band energies (16 atoms, 36 k-points, bands at 4 k-points): 27 s on 16 vCPUs (Intel Xeon).", "r²SCAN+SOC single point with band energies (16 atoms, 36 k-points, with a search for the band edges over many further k-points): 23 s on 16 vCPUs (Intel Xeon).", "Together these used 13 vCPU-minutes.", "Of these, the runs added for a study of the band edges with spin–orbit coupling (methods run: r²SCAN+SOC) used 6.1 vCPU-minutes.", "A calculation may also rest on runs that weren't added for it."]}}